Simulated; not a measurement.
{"material": "amorphous Zr₅₀Ti₃₉La₁₁ oxide", "nominal_atomic_percent": {"La": 3.74, "O": 66.04, "Ti": 13.24, "Zr": 16.98}, "how_its_cells_were_made": "The learned potential PET-MAD-S 1.6 cooled 6 melts of about 100 atoms (starting temperature 3400 to 3900 K) at 75 to 250 K/ps, with its pressure corrected to DFT's, to 45% of their starting temperature, and then to 300 K in a few ps. VASP, in r²SCAN+rVV10 without spin, then relaxed each glass's atoms and volume at 0 K. Springs kept the hot anions from pairing. So fast a quench leaves more disorder than a real glass has, and the composition may really crystallise or unmix.", "cell": "Number 4 of 6. One cell's values scatter about the glass's.", "atoms_in_the_cell": {"La": 4, "O": 68, "Ti": 14, "Zr": 17}, "structure": {"method": "A learned potential's quench, last relaxed in r²SCAN+rVV10 by our DFT code.", "cubic_cell_side_angstrom": 10.924, "positions_angstrom": {"La": [[3.2, 0.58, 2.47], [0.28, 2.74, 3.8], [8.11, 0.39, 9.65], [0.33, 6.32, 2.2]], "O": [[7.13, 4.35, 7.82], [0.84, 0.09, 2.76], [10.45, 4.16, 2.01], [4.95, 2.27, 2.99], [7.73, 8.23, 5.21], [6.82, 0.03, 4.07], [2.62, 2.06, 7.3], [10.31, 8.93, 6.45], [5.63, 9.57, 5.75], [9.95, 1.72, 10.65], [1.8, 4.86, 7.43], [6.4, 6.79, 3.23], [0.69, 5.02, 4.6], [2.14, 8.88, 2.72], [2.67, 9.99, 5.03], [2.53, 7.3, 0.74], [3.51, 4.79, 5.13], [3.47, 3.95, 9.92], [5.05, 7.41, 0.87], [9.59, 9.39, 9.17], [1.37, 10.78, 0.05], [10.18, 1.1, 8.1], [4.63, 3.98, 7.68], [9.36, 4.04, 10.05], [3.22, 10.27, 7.5], [8.83, 6.71, 1.11], [2.13, 4.66, 1.01], [9.42, 10.39, 0.96], [5.29, 8.78, 8.07], [5.86, 4.56, 4.18], [8.56, 1.35, 5.61], [6.26, 2.67, 5.93], [9.63, 10.3, 4.16], [5.95, 10.64, 10.34], [4.48, 1.0, 5.48], [10.11, 6.48, 7.17], [8.69, 3.45, 4.19], [3.83, 2.03, 0.69], [7.77, 10.18, 7.22], [0.05, 7.76, 4.11], [4.4, 8.09, 4.18], [4.19, 6.39, 9.21], [0.2, 8.28, 0.76], [9.78, 3.79, 7.56], [6.24, 2.68, 10.07], [9.81, 6.93, 9.59], [7.51, 4.37, 1.8], [1.29, 2.11, 1.5], [7.16, 8.32, 10.69], [5.38, 0.89, 8.03], [7.24, 9.42, 2.03], [4.74, 9.6, 2.2], [9.75, 1.65, 2.34], [6.99, 5.74, 9.87], [2.29, 7.32, 5.94], [3.58, 6.18, 2.91], [1.25, 2.94, 9.49], [5.15, 6.84, 6.25], [7.67, 1.92, 7.89], [2.55, 2.06, 4.45], [7.42, 1.67, 1.37], [1.29, 8.26, 8.75], [3.8, 9.48, 10.37], [5.24, 4.8, 0.98], [7.49, 7.11, 7.76], [0.68, 0.51, 5.65], [9.13, 6.19, 3.52], [8.08, 5.39, 5.64]], "Ti": [[2.28, 3.05, 0.25], [2.64, 0.77, 5.99], [3.6, 7.96, 2.34], [10.42, 2.69, 9.02], [0.09, 0.59, 1.09], [4.57, 10.26, 8.84], [10.52, 8.08, 8.2], [6.03, 2.7, 8.32], [6.89, 8.57, 6.9], [5.77, 9.22, 0.54], [2.8, 3.61, 8.22], [1.94, 5.55, 5.75], [4.84, 6.12, 4.29], [7.81, 5.0, 3.78]], "Zr": [[0.73, 9.62, 4.21], [5.72, 2.85, 1.17], [9.23, 8.37, 0.12], [6.5, 0.62, 6.05], [9.45, 7.09, 5.32], [3.71, 5.75, 0.11], [8.36, 0.18, 2.73], [4.54, 2.98, 4.78], [6.88, 6.26, 0.85], [3.76, 8.65, 6.24], [5.66, 5.88, 8.04], [8.81, 5.46, 8.63], [9.06, 3.21, 1.07], [8.24, 3.34, 6.24], [9.79, 0.01, 6.42], [1.8, 8.86, 10.57], [6.28, 8.9, 3.78]]}}, "density": {"method": "The volume that VASP's r²SCAN+rVV10 gave after the learned potential's quench.", "known_error": "It was 4% from the measured density (root mean square) in 45 oxide glasses and dense films.", "g_per_cm3": 4.92}, "thermal_conductivity": {"method": "Calculated by the harmonic theory of Allen and Feldman, in r²SCAN+rVV10 without spin, by our plane-wave PAW DFT code. That relaxed the cell's atoms again at its volume, to 0.003 eV/Å, and found its force constants by perturbation theory, at 500 eV and Γ. They were interpolated to 4×4×4 wavevectors, with the long-ranged forces of the Born charges. A mode's diffusivity sums its couplings to the others by the heat flux, and we gave that sum's delta function a Gaussian's standard deviation of 1.1 meV, which is four spacings of the lower half of the modes. The modes have Bose–Einstein statistics, and the structure is frozen at every temperature. Anharmonicity, the long free paths of sound waves, any electrons' heat and a film's interfaces are left out.", "known_error": "It usually reads low, and it failed its check on films. For about 55 bulk oxide glasses at room temperature, it gave a median 0.8 of the measured value, and 0.65 to 1.1 for eight in ten. About a quarter of those were measured as diffusivities, which we multiplied by our own heat capacities. For 19 oxide and nitride films the median was 0.8 too, but that range was 0.5 to 1.6, and it predicted the changes between one laboratory's films no better than assuming none. In–Zn and In–Ga–Zn oxides read 0.45 to 0.75, and no oxide of Hf or Zr could be checked. Other temperatures are nearly unchecked, and the cold values can be much lower still, as Si₃N₄'s was at 100 K.", "at_300_k_w_per_m_k": 0.964, "along_x_y_and_z_at_300_k_w_per_m_k": [0.928, 1.02, 0.941], "by_temperature_w_per_m_k": {"100 K": 0.447, "150 K": 0.645, "200 K": 0.789, "250 K": 0.891, "300 K": 0.964, "400 K": 1.05, "500 K": 1.1, "600 K": 1.14}}, "dielectric_response": {"method": "Perturbation theory in r²SCAN+rVV10 by our DFT code, on a shifted 2×2×2 mesh, with the ions' part from the harmonic modes at Γ. One soft mode can dominate that part in a cell.", "known_error": "These weren't themselves checked against measurements. In 356 oxide cells both constants were a median 2% above those of a method in VASP, whose static constant erred by about 25% against measured oxides. That one was 1.6 to 1.8 times too high for five of nine films with much La or Zr, and only 0.4 to 0.6 of the four highest measured constants, those of Nb₂O₅, SrTa₂O₆, LaLuO₃ and a bismuth borate.", "electronic_dielectric_constant": 4.79, "static_dielectric_constant": 24.7, "mean_born_charges_e": {"La": 4.43, "O": -2.57, "Ti": 4.83, "Zr": 5.26}}, "notes_on_the_results": {"remarks": ["1 of the 6 melts showed Bragg peaks at first, and ended amorphous only when cooled again, faster."]}, "run_times": ["r²SCAN+rVV10 relaxation, perturbation theory with a field and Allen–Feldman sums in our DFT code (103 atoms): 635 s on 16 vCPUs (AMD EPYC)."]}